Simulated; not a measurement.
{"formula": "Ra2H2Po", "space_group": "I4/mmm", "property": "refractive index and optical absorption", "method": {"name": "r²SCAN+rVV10 by independent particles, moved to HSE06's gap, without excitons, local fields, phonons or spin–orbit coupling", "program": "dft", "known_error": "In our tests on 54 crystals with direct gaps over 1.2 eV, it missed the refractive index measured below the gap by 3% on average, while Abbe numbers were about a quarter too high, and absorption near the edge was often only half the measured."}, "notes": ["If p, d or f levels of Po form a band edge, spin–orbit coupling mixes them, which can brighten a weak or forbidden transition, though not one that parity forbids, and can shrink the spread between polarisations.", "The onsets share the error of HSE06's gap. We have no test against measurement on compounds of Po or At, and in our tests on 56 of Tl, Pb or Bi, HSE06 without spin–orbit coupling missed the measured gap by 0.5 eV on average, and was usually too wide.", "Coordinates of k are in the reciprocal axes of the conventional cell.", "The remaining notes are on the crystal's structure and ground state.", "Nearly all the compounds of Po and Ra from which the hull is built are copies of like elements' compounds, so a missing competing phase is likelier than usual.", "Without spin–orbit coupling, the gap in r²SCAN+rVV10 of a compound of Pb, Bi or Po can be far wider than the real one, as it is in PbTe and Bi₂Te₃.", "With spin–orbit coupling a gap in r²SCAN+rVV10 is usually too narrow, so it needn't be nearer the real one than the gap without."], "caution": "Some of these results are doubtful; see the notes after them.", "values": {"refractive_index_at_long_wavelengths": 2.35, "electronic_permittivity": 5.51, "refractive_index_at_589_nm": 2.56, "refractive_index_at_589_nm_by_polarisation": {"across c": 2.54, "along c": 2.6}, "birefringence_at_long_wavelengths": 0.0, "birefringence_at_589_nm": 0.062, "abbe_number": null, "onset_of_direct_absorption_at_1_per_μm_eV": 2.42, "onset_above_band_gap_eV": 0.2, "onset_of_direct_absorption_at_10_per_μm_eV": 3.27, "direct_absorption_at_589_nm_per_μm": 0, "efficiency_of_an_ideal_solar_cell_0.5_μm_thick_by_direct_absorption_percent": 12.8}, "structure": {"cell": {"a": 4.577, "c": 14.289}, "sites": [["Ra", "4e", 0, 0, 0.357], ["H", "4d", 0, 0.5, 0.25], ["Po", "2a", 0, 0, 0]], "relaxed_in": "r²SCAN+rVV10", "starting_structure": "a guess, made by putting other elements into another crystal's structure, with its cell estimated from like compounds, by learned potentials and a fit to DFT's volumes"}, "ground_state": {"method": "r²SCAN+rVV10", "program": "dft", "energy_above_hull_meV_per_atom": 0, "magnetic_order": "none"}, "notes_on_the_results": {"notes": ["Every transition is moved up by 0.35 eV, which makes the least direct gap 2.25 eV, as in HSE06. The band gap in HSE06 is 2.23 eV, and without phonons nothing is absorbed between the two.", "The transition across r²SCAN+rVV10's least direct gap, at the zone-boundary point k = (0, 0, 1), is weak: its Kane energy 2|p|²/m is 0.21 eV, as a mean over polarisations (0.32 across c and 0.00 along c). That is summed over the 2 transitions within about 0.03 eV of the lowest. The first transition at that point whose mean Kane energy is 1 eV or more lies 0.15 eV higher.", "Some polarisation reaches 1 per μm at 2.39 eV, and at 2.75 eV all of them do, a spread of 0.36 eV. By axis, it is first reached at 2.75 eV across c and 2.39 eV along c.", "Up to 9 eV, the mean ε₂, smoothed by 0.1 eV, has peaks of 10 at 4.7 eV and 8.1 at 5.5 eV.", "The mean index rises by 0.2236 from 656 to 486 nm, for an Abbe number of 7.0, which doesn't count, since the crystal absorbs at or near those wavelengths.", "Sunlight (AM1.5G) offers 10.1 mA/cm² above the band gap of 2.23 eV, of which a film 500 nm thick on a mirror, with no reflection at its front, absorbs 7.2. With only the radiative loss of a perfect absorber with that gap, a film's efficiency would be 12.8%.", "Spin–orbit coupling, which is left out, narrows the least direct gap by 0.73 eV, and may move the onsets by as much. The absorption at 589 nm could then be much stronger. A solar cell's efficiency could be far from this one."]}, "run_times": {"this_property": ["HSE06 single point with band energies (5 atoms, 75 k-points, bands at 4 k-points): 15 s on 16 vCPUs (Intel Xeon).", "r²SCAN+rVV10 single point with independent-particle optics, 2 runs (5 atoms, 147 k-points): 18 s (1 k-point for the optics, 21 empty bands) and 87 s (37 empty bands, k·p interpolation between the k-points) on 4 vCPUs (Intel Xeon).", "Together these used 11 vCPU-minutes."]}}